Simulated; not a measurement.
{"formula": "Y6RuZn5", "space_group": "Cmmm", "property": "optical response and colour of a metal", "method": {"name": "r²SCAN", "program": "dft", "known_error": "In our tests on 21 metals, its reflectance near 633 nm missed the measured one by 4 percentage points in the median, but by 19 to 28 in copper, TiN and AuAl₂, and in an earlier test by 38 in VN."}, "notes": ["The spectrum is that of independent particles, without local fields or spin–orbit coupling. The free electrons' damping isn't calculated, but taken as 0.1 eV. The transitions between bands are smeared by 0.1 eV, and their lifetimes, which would smooth peaks and dips, are left out.", "A reflectance is a flat surface's at normal incidence, and the colour is that of its mirror reflection in daylight. They and ε are means over polarisations. The film is free-standing and has that mean ε, and the sunlight is AM1.5G. The sphere is far smaller than the wavelength, and a value for a range is a mean over photon energy.", "The lowest plasmon is taken as the first energy at which ε₁ rises through zero with an ε₂ under 2, or under 5 if that zero is sharp. The strongest peak of energy loss can lie far higher. Over 8 eV ε₁ often grazes zero, so the plasmon can be many eV wide, and another zero could have counted. Its energy hasn't been tested against measurement."], "values": {"unscreened_plasma_energy_of_free_electrons_eV": 3.16, "least_unscreened_plasma_energy_over_polarisations_eV": 2.8, "polarisation_of_plasmon_and_onset": "along a", "lowest_plasmon_eV": 12.75, "interband_onset_eV": null, "reflectance_percent": {"450 nm": 48, "550 nm": 49, "633 nm": 47, "650 nm": 47}, "permittivity_at_633_nm": {"ε1": 3.1, "ε2": 16}, "interband_ε2": {"0.5 eV": 75, "0.75 eV": 34, "1 eV": 20, "1.25 eV": 16, "1.5 eV": 16, "2 eV": 16, "3 eV": 12, "5 eV": 5.7}, "colour_CIELAB": {"L*": 75, "a*": -1, "b*": 1, "C*": 2}, "sunlight_absorbed_by_an_opaque_piece_percent": 45, "daylight_through_a_10_nm_film_percent": 27, "width_of_hyperbolic_range_eV": 0.0, "absorption_of_a_small_sphere_in_water_um2_per_um3": {"400 to 700 nm": 17, "700 to 1350 nm": 8.0}, "mean_interband_ε2_from_800_to_2500_nm": 27}, "structure": {"cell": {"a": 4.984, "b": 14.928, "c": 7.103}, "sites": [["Y", "4k", 0, 0, 0.2404], ["Y", "8n", 0, 0.3384, 0.2441], ["Ru", "2b", 0.5, 0, 0], ["Zn", "2c", 0.5, 0, 0.5], ["Zn", "4i", 0, 0.1707, 0], ["Zn", "4j", 0, 0.1676, 0.5]], "relaxed_in": "r²SCAN", "starting_structure": "a calculated one from the Alexandria database"}, "ground_state": {"method": "r²SCAN", "program": "dft", "energy_above_hull_meV_per_atom": 0, "magnetic_order": "none"}, "notes_on_the_results": {"notes": ["The free electrons' plasma energy is 3.16 eV (3.5 along a, 2.8 along b and 3.1 along c). The plasmon is given for light polarised along a, where the crystal conducts best. That polarisation's ε₁ first rises through zero at 1.51 eV, but with an ε₂ of 12 that is too damped to count as a plasmon. The lowest zero that is sharp, or has little loss, is the plasmon at 12.75 eV.", "For light polarised along a, the ε₂ of the transitions between bands is already over 1 at 0.3 eV, the lowest energy that is looked at, so no onset is given. A clear window, in which it stays under 1 just above the plasmon, is looked for only where the plasmon lies under 5 eV.", "The absorption of a small sphere of it in water has no strong, clear peak between 0.5 and 5 eV, but rises to 94 μm² per μm³ by 5 eV. The sphere's plasmon needs ε₁ near −3.5 and a small ε₂.", "From 1.27 eV to 1.69 eV, ε₁ is negative for one polarisation and positive for another, and that is the widest of several such stretches. But to count as hyperbolic it has to be larger in size than ε₂ in both, and no such range is 0.05 eV wide. Within that stretch it comes nearest at 1.41 eV, where ε is −2.9 + 12i along a, −2.6 + 19i along b and 3.5 + 16i along c."]}, "run_times": {"this_property": ["r²SCAN single point with independent-particle optics (12 atoms, 216 k-points, 108-point k-mesh for the optics, 183 bands, k·p interpolation between the k-points): 75 s on 4 vCPUs (AMD EPYC)."]}}